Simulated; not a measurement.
{"property": "adsorption energy", "adsorbate": "Ir(EtCp)(cod)", "adsorbate_name": "(1,5-cyclooctadiene)(ethylcyclopentadienyl)iridium", "adsorbate_formula": "C15H21Ir", "surface": "Ir(111), with a quarter layer of O in fcc hollows (2×2)", "definition": "The energy of the slab with one adsorbate, less those of the relaxed clean slab and the free adsorbate, so that a negative one means binding. It has no zero-point, thermal or spin–orbit term.", "method": "Plane-wave PAW DFT, with a dipole correction and Gaussian smearing of 0.2 eV, extrapolated to none. r²SCAN+rVV10 relaxed the slabs at a cutoff of 570 eV with a shifted 2×2 mesh, and their energies are single points with a shifted 3×3 mesh. rev-vdW-DF2 and vdW-DF2 each relaxed the lowest structure and its references again, with no search of its own (so a looser form may be lower in it) and with the slab scaled to its own lattice, at 510 eV (570 for vdW-DF2). The free adsorbate is in a box, at Γ with 0.01 eV of smearing, relaxed from a conformer that the learned potential OrbMol chose. The DFT code's cutoffs are the middle of a smooth edge, and its single points have its search for lower electronic states. The slab's runs have no spin.", "slab": "The slab was cut from the bulk crystal, with 4 atomic layers. The lowest 2 are held at the bulk's places. Its cell has 64 Ir and 4 O, and one adsorbate on one side, which is 0.98 per nm².", "search": "The learned potential PET-MAD with D3 and another learned potential proposed poses from 240 starts and 48 further moves. DFT took a few steps in 14 trials, and went on to relax 4. The search was for the whole molecule, and didn't look for its reactions, whose products may lie much lower. A further search with PET-MAD, from 80 more starts, let the molecule's ligands slip on its metal, and DFT's trials include its best whole poses. Starts were put in contact, so a barrier may lie between the gas and a structure here.", "known_errors": "This sort of face wasn't checked against measurements. On others r²SCAN+rVV10 mostly bound small adsorbates too strongly, with mean errors of 23% for atoms, radicals and CO on bare metals, 31% for other molecules there and 41% on bare conducting compounds. Against the RPA on its own structures, on Cu, Ru, Mo and TiN, r²SCAN+rVV10 bound molecules more strongly by 0.42 eV on average (44%, in 38 cases), and atoms and radicals by 0.45 eV (12%, in 17). rev-vdW-DF2 did so by 21% and 13%. In 70 random cases, two searches that were at least as thorough as this one differed by over 0.05 eV in five (by up to 1.2 eV, or about 50%), and in a sixth only one of them found a minimum with the molecule whole. So a lower structure is missed in a few per cent or more. In 25 cases, 1.3 to 2 times the area moved the energy by 0.02 eV on average (1%), and 0.19 at most. On ten metallic faces two more held layers moved CO's and O's energies by 0.06 eV on average (2%), and by 0.13 at most. ", "adsorption_energy_eV": {"r²SCAN+rVV10": -1.82, "rev-vdW-DF2": -1.49, "vdW-DF2": -1.0}, "agreement": "The 3 functionals agree on the sign. They span 0.82 eV, or 45% of r²SCAN+rVV10's value.", "log10_of_the_desorption_rate_per_s": {"about": "Only an estimate, which takes the binding energy for the barrier. Its prefactor of 1e16 per second is assumed, and could be off by two or three powers of ten. Each 0.1 eV of error in the energy is about another, and r²SCAN+rVV10 mostly binds too strongly, so the true rate is probably higher, and may lie outside the range. A reaction may come first.", "150 °C": {"r²SCAN+rVV10": -6, "range_over_the_functionals": [-6, 4]}, "300 °C": {"r²SCAN+rVV10": 0, "range_over_the_functionals": [0, 7]}}, "in_r²SCAN+rVV10": {"geometry": {"about": "A bond here is a distance within 0.4 Å of the sum of two covalent radii, or 0.3 Å with H.", "binding": "1 of its C is bonded to 1 Ir of the surface.", "bonds_to_the_surface": {"adsorbate C (which had bonds to 2 C, 1 H and 1 Ir) to surface Ir": {"ang": [2.12], "bond_index_ICOBI": [0.47]}}, "height_of_its_lowest_C_over_the_outermost_O_ang": 0.94, "its_most_changed_bonds_free_and_adsorbed_ang": {"C–H": [[1.078, 1.188], [1.093, 1.096], [1.097, 1.094], [1.091, 1.093]], "Ir–C": [[2.305, 2.371], [2.281, 2.329], [2.103, 2.127], [2.231, 2.21]], "C–C": [[1.431, 1.48], [1.43, 1.478], [1.437, 1.413], [1.438, 1.414]]}, "largest_move_in_the_slab_but_for_H_ang": {"Ir": 0.11}, "shortest_distance_to_its_periodic_images_ang": 2.75}, "parts_of_the_energy_eV": {"straining_the_slab": 0.12, "straining_the_adsorbate": 1.38, "between_its_periodic_images_without_the_slab": -0.08, "joining_the_two_in_those_shapes": -3.24}, "rVV10's_term_within_the_whole_eV": -1.09, "bader_charges_e": {"net_on_the_adsorbate's_atoms": 0.4, "at_its_closest_bonds_before_and_after": {"adsorbate C (which had bonds to 2 C, 1 H and 1 Ir)": [-0.1, -0.19], "surface Ir": [-0.06, 0.08]}}, "dipole_of_the_free_adsorbate_debye": 1.11, "work_function_clean_and_covered_eV": [5.76, 3.81], "d_band_centre_of_the_clean_site_from_the_fermi_level_eV": {"Ir": -2.27}, "other_relaxed_structures": [{"binding": "1 of its C is bonded to 1 Ir of the surface. Within the adsorbate 1 Ir–H bond formed.", "closest_bonds": ["adsorbate C (which had bonds to 2 C, 1 H and 1 Ir) to surface Ir, 2.12 Å"], "energy_from_the_same_zero_eV": -1.76}, {"binding": "1 of its C is bonded to 1 Ir of the surface. Within the adsorbate 1 Ir–H bond formed.", "closest_bonds": ["adsorbate C (which had bonds to 2 C, 1 H and 1 Ir) to surface Ir, 2.12 Å"], "energy_from_the_same_zero_eV": -1.73}, {"binding": "Its H is near enough to the surface's Ir for a long or partial bond.", "closest_bonds": ["adsorbate H (which had bonds to 1 C) to surface Ir, 2.10 Å"], "energy_from_the_same_zero_eV": -1.57}], "structure": {"about": "In Å, from the slab's nearest atom, with z along the outward normal.", "cell_ang": [[10.844, 0.0, 0.0], [-5.422, 9.391, 0.0], [0.0, 0.0, 32.0]], "adsorbate": ["Ir 0.96 -0.38 4.07", "C 0.09 1.30 2.92", "C -0.76 1.26 4.05", "C -1.06 2.42 4.93", "C -2.09 3.33 4.25", "C -1.34 -0.04 4.10", "C -0.90 -0.79 2.99", "C -0.05 0.06 2.12", "H 0.69 2.15 2.63", "H -1.44 2.07 5.90", "H -0.14 2.99 5.12", "H -1.70 3.71 3.30", "H -2.33 4.19 4.88", "H -3.01 2.79 4.03", "H -2.02 -0.39 4.87", "H -1.19 -1.80 2.75", "H 1.02 -0.45 2.06", "C 3.43 -2.21 4.12", "C 3.94 -0.80 3.81", "C 2.96 0.28 4.21", "C 2.35 0.37 5.50", "C 2.71 -0.60 6.62", "C 1.71 -1.77 6.69", "C 1.13 -2.09 5.33", "C 1.91 -2.27 4.14", "H 3.80 -2.90 3.36", "H 3.82 -2.57 5.08", "H 4.92 -0.62 4.27", "H 4.09 -0.71 2.73", "H 3.08 1.21 3.65", "H 2.04 1.36 5.83", "H 2.71 -0.07 7.57", "H 3.73 -0.97 6.47", "H 0.89 -1.50 7.35", "H 2.18 -2.66 7.12", "H 0.18 -2.61 5.36", "H 1.46 -2.90 3.37"], "nearest_atoms_of_the_slab": ["Ir 0.00 0.00 0.00", "O 0.01 -3.14 1.19", "O 2.72 1.56 1.18", "O 5.43 -3.14 1.20", "Ir 2.73 -0.07 -0.05", "Ir 1.32 2.38 -0.06", "Ir 1.42 -2.34 -0.05", "Ir -1.40 -2.34 -0.06", "O -2.70 1.56 1.19", "Ir 4.03 -2.33 -0.03", "Ir 5.43 -0.01 -0.11", "Ir -1.30 2.39 -0.05", "Ir -2.72 -0.07 -0.04", "Ir -2.70 4.69 -0.10", "Ir 0.01 4.63 -0.04"]}}, "as_the_other_functionals_relaxed_it": {"rev-vdW-DF2": {"lattice_longer_by_percent": 0.6, "bond_from_its_C_to_Ir_ang": 2.15}, "vdW-DF2": {"lattice_longer_by_percent": 4.0, "bond_from_its_C_to_Ir_ang": 2.39}}, "orbital_levels_from_the_vacuum_eV": {"about": "An empty level within 1.2 eV of the vacuum is left out.", "r²SCAN+rVV10": {"free_adsorbate": {"highest_filled": -4.76}}}, "runs_below": "They are those on the slab with its adsorbate, and any that ran out of memory. The references' had like inputs, and are left out with their warnings. The first steps were stopped after six on purpose, which the DFT code can call a failure.", "run_times": ["relaxations with a learned potential, and not DFT (105 atoms): 45 s on one shared H100.", "search for poses with the learned potential PET-MAD-S 1.6.0 and D3, 2 runs (105 atoms): 1,523 to 1,585 s each on 16 vCPUs (AMD EPYC).", "r²SCAN+rVV10 first steps from several poses in the DFT code, 4 runs (105 atoms): 691 to 2,139 s each on 8 vCPUs (AMD EPYC, Intel Xeon).", "r²SCAN+rVV10 relaxation, 4 runs (105 atoms): 507 to 962 s each on 8 vCPUs (AMD EPYC).", "r²SCAN+rVV10 single point, 4 runs (105 atoms): 331 to 551 s each on 16 vCPUs (AMD EPYC, Intel Xeon).", "rev-vdW-DF2 relaxation (105 atoms): 841 s on 8 vCPUs (AMD EPYC).", "rev-vdW-DF2 single point (105 atoms): 86 s on 16 vCPUs (AMD EPYC).", "vdW-DF2 relaxation (105 atoms): 1,185 s on 8 vCPUs (AMD EPYC).", "vdW-DF2 single point (105 atoms): 115 s on 16 vCPUs (AMD EPYC)."]}